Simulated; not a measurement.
{"formula": "K2LiNpSe4", "space_group": "P2/m", "property": "Bader charges", "method": {"name": "r²SCAN+rVV10, with Bader's analysis of the density", "program": "our DFT code", "known_error": "In our tests on over 100 crystals, our DFT code's and VASP's mean charges of an element differed by 0.01 e in the median, and by about 0.3 e at most, in perchlorates, where our DFT code's match a calculation with all the electrons."}, "notes": ["Sites are numbered by element in the order of the structure's list, and are given only where an element's atoms differ by 0.05 e or more.", "A Bader charge is not an oxidation state: in a salt it's usually smaller, and in an alloy it also counts how the atoms share the space.", "Our own script averages the atoms' charges, and gives any maximum of the density on a bond between two like atoms of a non-metal or metalloid to those atoms.", "The values leave out spin–orbit coupling.", "The remaining notes are on the crystal's structure and ground state.", "A partly filled 5f shell has several states in r²SCAN, and a calculation can end in one that is up to 0.1 eV per atom above the lowest, with another gap and another ranking of the magnetic orders.", "The ground state's moments on neptunium are the spins alone, without the orbital moments that spin–orbit coupling brings. The real moments on neptunium, and their order, may be quite different, or they may vanish.", "r²SCAN puts the filled 5f levels of neptunium too high and the empty ones too low, so the real gap may be much wider than r²SCAN's.", "r²SCAN+rVV10 can choose the wrong magnetic order, or give one to a crystal that really has none."], "caution": "The crystal's structure or ground state is in some doubt; see the notes after the results.", "values": {"mean_charges_e": {"K": 0.79, "Li": 0.91, "Np": 1.89, "Se": -1.09}, "charges_of_unlike_sites_e": {"Se1": -1.05, "Se2": -1.14}, "mean_basin_volumes_Å3": {"K": 21.3, "Li": 4.1, "Np": 19.8, "Se": 38.2}}, "structure": {"cell": {"a": 6.942, "b": 4.223, "c": 7.845, "beta": 107.53}, "sites": [["K", "1a", 0, 0, 0], ["K", "1e", 0.5, 0.5, 0], ["Li", "1f", 0, 0.5, 0.5], ["Np", "1g", 0.5, 0, 0.5], ["Se", "2m", 0.2509, 0, 0.6986], ["Se", "2n", 0.2684, 0.5, 0.2969]], "relaxed_in": "r²SCAN+rVV10", "starting_structure": "a calculated one from the Alexandria database"}, "ground_state": {"method": "r²SCAN+rVV10", "program": "our DFT code", "energy_above_hull_meV_per_atom": 89, "magnetic_order": "antiferromagnetic"}, "notes_on_the_results": {"notes": ["The remaining notes are on the crystal's structure and ground state.", "The ground state's band edges weren't searched for again with spin–orbit coupling, so its gap with that may be too wide."]}, "run_times": {"this_property": ["Our DFT code, r²SCAN+rVV10 single point with Bader charges (32 atoms, 60 k-points, spin-polarised): 3.2 min on 16 vCPUs (Intel Xeon)."]}}